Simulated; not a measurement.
{"formula": "MgNiSn2", "space_group": "Cmmm", "property": "Mössbauer parameters", "of": {"nucleus": "119Sn"}, "method": {"name": "r²SCAN", "program": "dft", "known_error": "In our tests its isomer shifts missed 27 measured ones by 0.12 mm/s on average, and its splittings were typically a quarter off, and too large for tin(II)."}, "notes": ["The parameters are for atoms at rest. Velocities are for the γ ray of 23.87 keV. The splitting has the sign of eQVzz, for the excited level's tabulated quadrupole moment Q of −132 mb (Stone, IAEA, INDC(NDS)-0833, 2021).", "The isomer shift is against CaSnO₃ or SnO₂, from the density at the nucleus by a straight line that is fitted to the measured shifts of 27 sites. How well it ranks similar crystals hasn't been tested.", "Spin–orbit coupling is left out, which can move the gradients at and beside Sn. In our tests it moved some heavy elements' by next to nothing, and Bi's in Bi₂Se₃ by over half.", "The remaining notes are on the crystal's structure and ground state.", "r²SCAN puts grey tin, the reference for Sn, about 0.1 eV per atom too far below white tin, the metal (against the real difference in Mehl et al., arXiv:2010.07168). So a metal's formation energy can be about 0.1 eV too high for each Sn atom, as our fit to measured intermetallics also finds, with a wide scatter. That changes its energy above the hull only where elemental Sn is a competing phase."], "values": {"sites": {"Sn": {"isomer_shift_mm_per_s": 1.97, "quadrupole_splitting_mm_per_s": 1.01, "Vzz_1e21_V_per_m2": -12.1, "asymmetry": 0.13, "Vzz_axis": "along b"}}}, "structure": {"cell": {"a": 4.582, "b": 11.903, "c": 3.102}, "sites": [["Mg", "2a", 0, 0, 0], ["Ni", "2c", 0.5, 0, 0.5], ["Sn", "4i", 0, 0.327, 0]], "relaxed_in": "r²SCAN", "starting_structure": "a calculated one from the Alexandria database"}, "ground_state": {"method": "r²SCAN", "program": "dft", "energy_above_hull_meV_per_atom": 87, "magnetic_order": "none"}, "notes_on_the_results": {"notes": ["By Löwdin's projections, Sn's valence shell holds 1.49 s and 2.93 p electrons, of which the p orbital along the axis of Vzz holds 1.08 electrons, and the two across it 0.93 each on average. These counts move charge from anions to cations, so they compare only between sites with like neighbours, and to about 0.03 electron. In our tests an imbalance of under 0.2 electron followed the gradient poorly. In a few test crystals an s electron was worth about +3.6 mm/s of shift, and a p electron −0.4.", "The remaining notes are on the crystal's structure and ground state.", "The crystal's relaxation began in space group Cmcm with 8 atoms in the primitive cell, and ended within 0.03 Å of the higher symmetry of space group Cmmm."]}, "run_times": {"this_property": ["r²SCAN single point with electric field gradients, 2 runs (4 atoms): 19 s (4,704 k-points) and 30 s (12,000 k-points) on 16 vCPUs (Intel Xeon).", "r²SCAN single point (4 atoms, 2,400 k-points): 47 s on 4 vCPUs (Intel Xeon).", "Together these used 16 vCPU-minutes."]}}